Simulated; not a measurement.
{"formula": "InUI6", "space_group": "C2/m", "property": "plasma frequency and Fermi velocity", "method": {"name": "r²SCAN+rVV10", "program": "The DFT code and BoltzTraP2 26.3.1", "known_error": "In our tests on 28 metals, its plasma frequencies missed the measured ones by 13% in the median and were mostly too high, most of all in the magnets Fe and FeSn, at 1.7 and 2.6 times the measured."}, "notes": ["BoltzTraP2 interpolated the bands from 1369 irreducible k-points. The sums over the Fermi surface are at 300 K, without spin–orbit coupling. The plasma frequency is Drude's, unscreened. All electrons are taken to have one mean free path λ, which isn't calculated. Correlations that make electrons heavier are left out.", "In reality an actinide's 5f bands are much changed by spin–orbit coupling and by correlation, which are left out, so these figures are only a rough guide wherever those bands reach the Fermi level.", "These are the figures of the magnetic order that is given, and can change much with that order.", "The remaining notes are on the crystal's structure and ground state.", "A partly filled 5f shell has several states in r²SCAN, and a calculation can end in one that is up to 0.1 eV per atom above the lowest, with another gap and another ranking of the magnetic orders.", "The ground state's moments on uranium are the spins alone, without the orbital moments that spin–orbit coupling brings. The real moments on uranium, and their order, may be quite different, or they may vanish.", "r²SCAN+rVV10 can give a metal moments that are too large, or that the real one lacks, and can choose the wrong order."], "caution": "Some of these results are doubtful; see the notes after them.", "values": {"plasma_frequency_eV": 0.79, "rms_fermi_velocity_1e5_m_per_s": 1.91, "resistivity_times_mean_free_path_1e-16_ohm_m2": 203, "lowest_plasma_frequency_eV": 0.19, "highest_plasma_frequency_eV": 1.06, "resistivity_times_mean_free_path_along_best_axis_1e-16_ohm_m2": 119, "resistivity_times_mean_free_path_along_worst_axis_1e-16_ohm_m2": null, "spin_polarisation_of_current_percent": 91}, "structure": {"cell": {"a": 7.458, "b": 12.674, "c": 7.446, "beta": 108.46}, "sites": [["In", "2a", 0, 0, 0], ["U", "2d", 0, 0.5, 0.5], ["I", "4i", 0.2486, 0, 0.7501], ["I", "8j", 0.2658, 0.3337, 0.759]], "relaxed_in": "r²SCAN+rVV10", "starting_structure": "a calculated one from the Alexandria database"}, "ground_state": {"method": "r²SCAN+rVV10", "program": "dft", "energy_above_hull_meV_per_atom": 89, "magnetic_order": "ferromagnetic", "kind_of_order_is_decided_in_this_method": false}, "notes_on_the_results": {"notes": ["The plasma frequency is 1.06 eV at 2° from [10−1], 0.83 at 2° from [101] and 0.19 along b, with a root mean square of 0.79.", "The resistivity times λ is 119 × 10⁻¹⁶ Ω m² at 6° from [10−1], 173 at 6° from [101] and 1700 along b, with a harmonic mean of 203. A product of over 999 isn't given as a value, since it is only rough, and the k-mesh's noise can make it far too low.", "The mean plasma frequency is 0.77 eV for the majority spin and 0.16 eV for the minority spin, which add in squares. In these sums the two spins have 0.25 and 0.01 states per eV and atom, with root-mean-square velocities of 1.92 and 1.74 × 10⁵ m/s. With one relaxation time, the current's spin polarisation is 91%, in favour of the majority spin.", "A plasma frequency under 0.2 eV may be mostly the k-mesh's noise.", "In this method it has few carriers, whose number rests on a slight overlap of the bands, so these figures are only rough.", "The remaining notes are on the crystal's structure and ground state.", "The crystal's relaxation moved far from the starting structure.", "The magnetic order is undecided, since the lowest states are too close to rank with confidence.", "r²SCAN puts the filled 5f levels of uranium too high and the empty ones too low, which can close a gap, and then makes its magnetic order unreliable. Such salts are usually insulators, so the real crystal may well have a gap."]}, "run_times": {"this_property": ["r²SCAN+rVV10 single point with band energies, 8 runs (8 atoms, 288 k-points, spin-polarised): from 7.4 min (bands at 528 k-points) to 14 min (bands at 320 k-points) on 16 vCPUs, summing to 83 min.", "BoltzTraP2, band interpolation and Boltzmann transport, 4 runs (8 atoms, 5 bands): from 2 s (75 irreducible k-points) to 7 s (1,369 irreducible k-points) on 4 vCPUs (AMD EPYC), summing to 14 s.", "Together these used 22 vCPU-hours."]}}